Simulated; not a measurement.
{"formula": "BiOI", "space_group": "P4/nmm", "property": "the optical frequencies, with the atoms that move in each", "method": {"name": "lattice dynamics at Γ, starting from the crystal as relaxed in BEEF-vdW", "program": "VASP 6.6.1", "run_in": "BEEF-vdW", "as_run": ["VASP calculated the vibrations at Γ from displacements in BEEF-vdW, for the relaxed crystal."], "in_general": "The harmonic frequencies at the zone centre of the primitive cell are calculated in the ground state's own method and magnetic order, for a metal or an insulator. They leave out the longitudinal shift, anharmonicity and the rest of the zone, so they can't show that a crystal is stable. Against 15 or more crystals' measurements, r²SCAN's and HSE06's highest frequency was typically 2 or 3% off, more if soft. Our DFT code gives the force constants, or VASP the forces on displaced atoms, from which our own scripts take them. The scripts impose the crystal's symmetry and the acoustic sum rule, and find the modes."}, "notes": ["VASP calculated the vibrations at Γ from displacements in BEEF-vdW, for the relaxed crystal."], "structure": {"origin_choice": 2, "cell": {"a": 4.064, "c": 9.933}, "sites": [["Bi", "2c", 0.25, 0.25, 0.1247], ["O", "2a", 0.75, 0.25, 0], ["I", "2c", 0.25, 0.25, 0.684]], "relaxed_in": "BEEF-vdW", "starting_structure": "a measured one from the Crystallography Open Database"}, "values": {"lowest_optical_vibration_at_Γ_in_cm⁻¹": 31, "highest_vibration_at_Γ_without_the_longitudinal_shift_in_cm⁻¹": 423}, "notes_on_the_results": {"notes": ["Optical vibrations at Γ in cm⁻¹, each with the element that has the largest share of its kinetic energy: 31 (×2, 61% I), 40 (×2, 70% I), 58 (×2, 70% Bi), 79 (93% I), 92 (64% I), 144 (93% Bi), 221 (×2, 95% O), 333 (100% O), 374 (×2, 100% O), 423 (94% O). In a polar crystal these are the transverse frequencies.", "Each element's frequency in cm⁻¹, if one of its atoms moved in every primitive cell, all in step, with the other atoms held, as a root mean square over sites and directions: Bi 83, O 330 and I 60. The root mean square of all the frequencies at Γ, with the three acoustic ones as zero, is 199 cm⁻¹."]}, "run_times": {"this_calculation": ["VASP, BEEF-vdW forces in one displaced cell for Γ phonons, 8 runs (6 atoms, 100 k-points): 36 to 71 s each on 16 vCPUs, summing to 7.7 min."]}}